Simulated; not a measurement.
{"formula": "Ti2Co3Zn", "space_group": "P4/mmm", "property": "orbital make-up of the electronic states", "method": {"name": "r²SCAN, with Löwdin's projections of the states", "program": "our DFT code", "known_error": "In our tests on 61 crystals, our DFT code and VASP agreed within 0.05 eV on a centre and 1 point on a share nine times in ten, but another choice of orbitals often changes a share by 10 to 60% of itself, and typically moves a centre by 0.1 eV, or by 0.3 for an early metal's d and 0.7 for a metal's p."}, "notes": ["Our DFT code projects the states on free atoms' orbitals, made orthogonal by Löwdin's method, and our own script averages over energy, so counts and shares are approximate.", "A shell's centre is the mean energy of the middle 80% of its filled states, over all its element's atoms, and its marks are the means around their 10% and 90% points. Its count includes its share of the bonds, so a formally empty shell has one too.", "In our tests against measurement (in arXiv:1505.05245 and arXiv:2007.11150), r²SCAN put the d states of Zn and Cd 1.6 to 3.2 eV too high.", "Energies are from the Fermi level, and states are counted down to −12 eV, or −17 for Ti 3d and Zn 3d. A shell may have gaps between its marks, so its centre is a mean and needn't be a level. Weight in a distant band can pull a mark far out, and the centre too.", "Densities of states are of both spins, and are converged to about 5%, except beside narrow peaks and in dips. Those at the Fermi level are averaged over about 0.1 eV, so beside a steep edge they take in its tail.", "The rest of the states lies in shells that aren't named, such as most elements' outer s, or in no orbital, as between the atoms. Most metals' empty p shells aren't projected on, so their neighbours' counts and shares take in part of that weight.", "The remaining notes are on the crystal's structure and ground state.", "r²SCAN puts the magnetic metals Cr, Fe and Co too low in energy beside many of their compounds, so one that has been made can seem unstable, most of all where that element is among its competing phases.", "r²SCAN can give a metal moments that are too large, or that the real one lacks, and can choose the wrong order."], "caution": "The crystal's structure or ground state is in some doubt; see the notes after the results.", "values": {"filled_shells": {"Ti 3d": {"electrons_per_atom": 3.0, "centre_eV": -2.46, "lower_mark_eV": -4.2, "upper_mark_eV": -0.8}, "Co 3d": {"electrons_per_atom": 7.9, "centre_eV": -2.4, "lower_mark_eV": -3.9, "upper_mark_eV": -1.2}, "Zn 3d": {"electrons_per_atom": 10.0, "centre_eV": -7.45, "lower_mark_eV": -7.7, "upper_mark_eV": -6.9}}, "states_at_the_fermi_level_per_eV_per_atom": 0.58, "mean_states_per_eV_per_atom_in_ranges_from_the_fermi_level": {"−1.5 to 0 eV": 0.8, "−0.3 to 0 eV": 0.38, "0 to 0.3 eV": 0.57, "0 to 1.5 eV": 1.03}, "shares_at_the_fermi_level_percent": {"Ti 3d": 46, "Co 3d": 32, "the rest": 22}, "states_at_the_fermi_level_per_eV_per_atom_of_its_element": {"Ti 3d": 0.8, "Co 3d": 0.37, "Zn 3d": 0.013}}, "structure": {"cell": {"a": 2.991, "c": 8.526}, "sites": [["Ti", "2g", 0, 0, 0.1751], ["Co", "1c", 0.5, 0.5, 0], ["Co", "2h", 0.5, 0.5, 0.3343], ["Zn", "1b", 0, 0, 0.5]], "relaxed_in": "r²SCAN", "starting_structure": "a calculated one from the Alexandria database"}, "ground_state": {"method": "r²SCAN", "program": "our DFT code", "energy_above_hull_meV_per_atom": 28, "magnetic_order": "antiferromagnetic", "kind_of_order_is_decided_in_this_method": false}, "notes_on_the_results": {"notes": ["Within 1.5 eV of the Fermi level the density of states, per eV and atom and averaged over about 0.1 eV, is highest (2.04) at +1.15 eV. Within 1.5 eV of the Fermi level it is lowest (0.22) at −0.35 eV.", "The remaining notes are on the crystal's structure and ground state.", "The magnetic order is undecided, since the lowest states are too close to rank with confidence."]}, "run_times": {"this_property": ["Our DFT code, r²SCAN single point with density of states (12 atoms, 432 k-points, 1,936-point k-mesh for the density of states, spin-polarised): 71 s on 16 vCPUs (AMD EPYC)."]}}